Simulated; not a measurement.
{"formula": "YbPo", "space_group": "Fm-3m", "property": "Seebeck coefficient against doping and temperature", "of": {"carriers": "holes"}, "method": {"name": "Boltzmann equation at a constant relaxation time, on r²SCAN's bands with spin–orbit coupling and without rVV10", "program": "The DFT code and BoltzTraP2 26.3.1", "known_error": "In our tests on six undoped semimetals at 300 K, it had the wrong sign in four, and missed the measured coefficients by 9 to 177 μV/K. In later tests with the DFT code on ScAs and WSi₂, whose bands overlap by over 1 eV, it had the right signs, and missed their small coefficients by up to 7 μV/K. Our only test on a doped crystal whose bands overlap by over 0.1 eV in r²SCAN was Cu₃SbSe₄, which is really a semiconductor, and there it missed measured coefficients by up to 340 μV/K."}, "notes": ["BoltzTraP2 interpolated the bands from 172 k-points that symmetry leaves distinct, and misses further points near the edges by about 1 meV.", "Each mass is that of one parabolic band with as many holes and the same conductivity or Seebeck coefficient. Those are of the holes alone, and count the undoped crystal's own among them.", "While one sign of carrier conducts, the coefficient depends on how the relaxation time changes with energy, and not on its length. The second set of values has scattering in proportion to the density of states, which in doped crystals missed measurements by more, nearly always falling short, and sometimes had the wrong sign. Among undoped semimetals it had the measured sign in CoSi, NbP, NbAs, TaAs and ScAs, but on r²SCAN's bands not in Fe₂VAl.", "Doping only moves the Fermi level in the static crystal's bands, which is crude at 10²¹ per cm³. Phonon drag and polarons are left out, and whether the crystal can be so doped or so heated isn't calculated.", "The remaining notes are on the crystal's structure and ground state.", "Nearly all the compounds of Po from which the hull is built are copies of like elements' compounds, so a missing competing phase is likelier than usual.", "r²SCAN binds trivalent Yb too weakly, by about 0.6 eV for each Yb atom beyond its usual error, and divalent YbCl₂ by 0.4, in our tests against measurement. It also puts Yb's filled 4f levels too high, which narrows the gap of a compound of divalent Yb or closes it."], "caution": "Some of these results are doubtful; see the notes after them.", "structure": {"cell": {"a": 6.407}, "sites": [["Yb", "4a", 0, 0, 0], ["Po", "4b", 0.5, 0.5, 0.5]], "relaxed_in": "r²SCAN+rVV10", "starting_structure": "a measured one from the Crystallography Open Database"}, "values": {"net_doping_per_cm3": [1e+18, 1e+19, 1e+20, 1e+21], "seebeck_coefficient_microvolt_per_K": {"300 K": [-72, -73, -74, -79], "600 K": [-76, -76, -77, -86], "900 K": [-78, -78, -79, -85]}, "seebeck_coefficient_with_scattering_by_density_of_states_microvolt_per_K": {"300 K": [-115, -115, -120, -152], "600 K": [-76, -76, -78, -94], "900 K": [-64, -64, -65, -74]}, "conductivity_over_relaxation_time_1e18_per_ohm_m_s": {"300 K": [30, 30, 29, 22], "600 K": [63, 63, 62, 53], "900 K": [95, 95, 94, 84]}, "undoped_seebeck_coefficient_microvolt_per_K": {"300 K": -72, "600 K": -76, "900 K": -78}, "undoped_seebeck_coefficient_with_scattering_by_density_of_states_microvolt_per_K": {"300 K": -115, "600 K": -76, "900 K": -64}, "undoped_conductivity_over_relaxation_time_1e18_per_ohm_m_s": {"300 K": 30, "600 K": 63, "900 K": 95}, "undoped_carriers_of_each_sign_per_cm3": {"300 K": 5.4e+20, "600 K": 1e+21, "900 K": 1.6e+21}, "fermi_level_below_the_valence_band_top_eV": {"300 K": [0.05, 0.05, 0.05, 0.07], "600 K": [-0.05, -0.05, -0.04, -0.01], "900 K": [-0.13, -0.13, -0.13, -0.1]}, "conductivity_mass_in_electron_masses": {"300 K": [7.6, 7.7, 8.0, 11], "600 K": [37, 37, 37, 40], "900 K": [76, 76, 76, 78]}, "seebeck_mass_in_electron_masses": {"300 K": [4.8, 4.8, 5.0, 6.5], "600 K": [10, 10, 10, 10], "900 K": [12, 12, 12, 12]}, "overlap_of_these_bands_eV": 0.13}, "ground_state": {"method": "r²SCAN+rVV10", "program": "dft", "energy_above_hull_meV_per_atom": 0, "magnetic_order": "none"}, "notes_on_the_results": {"notes": ["The undoped crystal's own electrons and holes change the coefficient by 10 μV/K or more up to 10²¹ per cm³ at 300 K, up to 10²¹ at 600 K and up to 10²¹ at 900 K, and the second set's often at heavier doping and lower temperature too. Those values, of which some even have their sign reversed, hang on the overlap, and on giving electrons and holes the same relaxation time. r²SCAN can close a real gap. HSE06 gives these bands a gap of 0.45 eV.", "The holes are so heavy that they may hop rather than move in bands, which the calculation assumes.", "The bands have an overlap of 0.13 eV, against an overlap of 0.17 eV without spin–orbit coupling. A narrow gap or an overlap can change much with the method, and these results with it. r²SCAN puts empty f bands too low and filled ones too high, so these results would be unreliable if the narrow f bands of Yb lay near a band edge, which this calculation doesn't tell.", "Within 0.3 eV of their top, the valence bands have maxima at Γ (one valley, shared by 2 bands), at Γ (one valley, 0.08 eV lower) and at Γ (one valley, 0.22 eV lower).", "The holes are so heavy that their band is probably the f band of Yb, so these values are unreliable.", "If the real crystal has a gap, even HSE06 may leave it too narrow or closed, since the structure was relaxed without one, which can move the bonds that set it.", "The undoped values hang on the overlap, and the coefficient above all on the assumption that electrons and holes have the same relaxation time.", "No doping that was calculated gives the coefficient the carriers' own sign, so they have no power factor.", "The remaining notes are on the crystal's structure and ground state.", "Its volume ends 6% smaller than in the measured structure from which it began, which is beyond the usual error.", "Spin–orbit coupling takes the ground state's density of states at the Fermi level from 0.28 to 4.67 per eV per atom. So large a change may come from a sharp peak, and is then unreliable."]}, "run_times": {"this_property": ["r²SCAN single point, 2 runs (2 atoms): 7 s (5×5×5 k-mesh) and 18 s (15×15×15 k-mesh) on 4 vCPUs (Intel Xeon).", "r²SCAN single point with band energies, 3 runs (2 atoms, 9×9×9 k-mesh): from 8 s (bands at 11 k-points) to 13 s (bands at 376 k-points) on 4 vCPUs (Intel Xeon), summing to 30 s.", "r²SCAN+SOC single point with band energies, 4 runs (2 atoms, 9×9×9 k-mesh): from 24 s (bands at 29 k-points) to 62 s (bands at 89 k-points) on 4 vCPUs (Intel Xeon), summing to 2.7 min.", "BoltzTraP2, band interpolation and Boltzmann transport (2 atoms, 8 bands, 172 irreducible k-points): 15 s on 4 vCPUs (AMD EPYC).", "BoltzTraP2, band interpolation and search for valleys (2 atoms, 8 bands, 172 irreducible k-points): 11 s on 4 vCPUs (AMD EPYC).", "Together these used 16 vCPU-minutes."]}}